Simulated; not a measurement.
{"formula": "ZrO2", "space_group": "Pca2_1", "property": "point defect", "of": {"defect": "Mo on Zr's site"}, "method": {"name": "HSE06 supercell at one k-point, with the atoms relaxed from where r²SCAN left them after a search in PBEsol, and corrected for its size, with r²SCAN's changes of energy in a larger supercell of 192 atoms", "program": "VASP 6.6.1, with our DFT code for the band gap and the permittivities, and pydefect 0.10.1 for the correction", "known_error": "Twelve levels of V to Ni in five semiconductors, none an oxide or halide, lay 0.2 eV too near the valence band on average and up to 0.75; those tests had no larger supercell, no relaxation in the hybrid and no 4d or 5d guest. This method failed a later check on impurities of many sorts, though it would have passed without the cases in Ge. It missed 11 of 52 measured levels, and we allowed at most a fifth. With each missed one put at a band edge, it was off by 17% of the gap on average, and a guess of mid-gap by 24%. That leaves out 54 more, which it hadn't settled or hadn't been run for. Of the 33 in hosts other than Ge it missed 2, and was off by 9%, against that guess's 24%."}, "notes": ["Charges from +2 to −4 were calculated, in a supercell of 96 atoms whose images lie 10.6 Å apart. There, at one mean-value k-point, away from Γ, VASP relaxed 62 defect structures with PBEsol, and then, with r²SCAN, the best at each charge that the defect held. A relaxation stops, often at its first step in the second functional, once it is predicted to gain under 4 meV more in the first or 8 meV in the second, and that gain is counted. One that runs out of steps may have up to 50 meV left. The size correction (after Kumagai and Oba) uses a static permittivity of 22 to 28 by axis.", "Each charge's spin was chosen at a k-point that splits degenerate levels, and in PBEsol unless another came close there, so a higher one may be the true one. Only the nearest neighbours are listed, so longer bonds may be left out.", "The remaining notes are on the crystal's structure and ground state.", "The gap in r²SCAN is typically 20 to 30% too narrow, by our tests."], "caution": "Some of these results are doubtful; see the notes after them.", "structure": {"cell": {"a": 5.287, "b": 5.073, "c": 5.098}, "sites": [["Zr", "4a", 0.0306, 0.2336, 0], ["O", "4a", 0.1342, 0.4323, 0.3582], ["O", "4a", 0.2294, 0.9637, 0.7512]], "relaxed_in": "r²SCAN", "starting_structure": "a calculated one from the Materials Project"}, "values": {"host_band_gap_eV": 5.51, "stable_charges": [2, 1, 0, -1, -2, -3, -4], "transition_levels": [{"charges": "+2/+1", "above_valence_band_eV": 2.3, "below_conduction_band_eV": 3.2}, {"charges": "+1/0", "above_valence_band_eV": 2.57, "below_conduction_band_eV": 2.93}, {"charges": "0/-1", "above_valence_band_eV": 3.82, "below_conduction_band_eV": 1.68}, {"charges": "-1/-2", "above_valence_band_eV": 5.09, "below_conduction_band_eV": 0.42}, {"charges": "-2/-3", "above_valence_band_eV": 5.22, "below_conduction_band_eV": 0.29}, {"charges": "-3/-4", "above_valence_band_eV": 5.24, "below_conduction_band_eV": 0.26}], "capture_of_a_carrier": {"charge_before": 1, "captures": "electron", "zero_phonon_line_eV": 2.93, "relaxation_energy_eV": 1.01, "mean_phonon_energy_meV": 79, "huang_rhys_factor": 12.9, "classical_barrier_to_nonradiative_capture_eV": 0.91, "emission_peak_if_radiative_eV": 1.92, "emission_width_at_300_K_eV": 0.7}}, "ground_state": {"method": "r²SCAN", "program": "our DFT code", "energy_above_hull_meV_per_atom": 17, "magnetic_order": "none"}, "notes_on_the_results": {"notes": ["VASP then relaxed the perfect cell and seven of the defect's structures in HSE06, on the same lattice. The perfect cell's atoms moved by up to 0.02 Å, which gained 0.04 eV, and the defect's structures were given the same moves beforehand. The valence-band top is the perfect cell's highest level, moved by r²SCAN's step from its k-point to the true top. The gap of 5.51 eV is HSE06's by our DFT code on r²SCAN's structure, plus the 0.01 eV by which relaxing widened it at the cell's k-point.", "With r²SCAN, VASP also relaxed the states that are stable or nearly so in a larger supercell, of 192 atoms whose images lie 14.4 Å apart, and corrected them likewise. That changed their energies by +0.02 eV at +2, −0.01 eV at +1, 0.00 eV at 0, −0.01 eV at −1, +0.01 eV at −2, +0.07 eV at −3 and +0.09 eV at −4. HSE06 wasn't run in that cell, and its energies at those charges are given the same changes.", "As the Fermi level rises through the gap, the defect's charge goes from +2 to +1, then 0, then −1, then −2, then −3, then −4. (+2/+1) lies 2.30 eV above the valence-band top and 3.20 eV below the conduction-band bottom. (+1/0) lies 2.57 eV above the valence-band top and 2.93 eV below the conduction-band bottom. (0/−1) lies 3.82 eV above the valence-band top and 1.68 eV below the conduction-band bottom. (−1/−2) lies 5.09 eV above the valence-band top and 0.42 eV below the conduction-band bottom. (−2/−3) lies 5.22 eV above the valence-band top and 0.29 eV below the conduction-band bottom. (−3/−4) lies 5.24 eV above the valence-band top and 0.26 eV below the conduction-band bottom.", "Counting from the valence-band top, the study from r²SCAN's energies, in HSE06's gap of 5.50 eV on r²SCAN's structure, has (+2/+1) at 2.49 eV; (+1/0) at 2.73 eV; (0/−1) at 3.94 eV; (−1/−2) at 4.94 eV; (−2/−3) at 5.03 eV; (−3/−4) at 5.21 eV.", "At a charge of +2, it has 7 O at 1.76 to 2.26 Å, where Zr had 7 O at 2.04 to 2.29 Å. At a charge of +1, with one unpaired electron and 90% of the atoms' spin on one Mo, it has 7 O at 1.90 to 2.24 Å, where Zr had 7 O at 2.04 to 2.29 Å. At a charge of 0, with two unpaired electrons and 93% of the atoms' spin on one Mo, it has 7 O at 2.03 to 2.29 Å, where Zr had 7 O at 2.04 to 2.29 Å. At a charge of −1, with three unpaired electrons and 92% of the atoms' spin on one Mo, it has 6 O at 2.06 to 2.26 Å, where Zr had 7 O at 2.04 to 2.29 Å (of which 1 O is now 2.77 Å away), and lies 0.3 Å off the site. At a charge of −2, with two unpaired electrons and 88% of the atoms' spin on one Mo, it has 6 O at 2.08 to 2.25 Å, where Zr had 7 O at 2.04 to 2.29 Å (of which 1 O is now 2.99 Å away), and lies 0.5 Å off the site.", "The defect's own relaxation in HSE06 gained 0.05 eV at +2, 0.01 eV at +1, 0.01 eV at 0, 0.01 eV at −1, 0.01 eV at −2, 0.03 eV at −3 and 0.03 eV at −4.", "At a charge of +1 the defect can capture an electron from the conduction-band bottom, which frees 2.93 eV. The atoms then move, by 1.6 amu^½ Å in mass-weighted distance, and give 1.01 eV to phonons, so the emission peaks at 1.92 eV. Of that relaxation, 0.30 eV is the correction for the cell's size, mostly for the ions' polarisation beyond it. The motion and its forces are only those within the cell. By the forces that set off that motion, the phonons' mean energy is 79 meV, and so the Huang–Rhys factor is 13. That makes the band 0.66 eV wide at half its height in the cold, and 0.70 eV at 300 K. The two states' parabolas cross 0.91 eV up, which is the classical barrier to capture without light. Any error in HSE06's gap passes into these energies. Stiff modes rule the phonons' mean energy, so the Huang–Rhys factor is a lower bound. This isn't the light of a transition within Mo's own d or f shells, which wasn't calculated. In our one test, HSE06 put the emission of C in GaN 0.6 eV too low.", "Where Mo has a partly filled d or f shell, its levels are less sure, since its starting structures and spins come from semilocal functionals, and a hybrid too can misplace such a shell. That near the conduction-band bottom, and at so high a charge, (−2/−3) and (−3/−4) may not lie in the gap at all, given the error of the correction for the cell's size.", "The charges −2 and −3 are stable by 0.06 eV at most, which is within this method's error, so they may not all be stable. In the study in r²SCAN, the last electron at a charge of −4 is bound hardly more deeply, if at all, than one that traps itself in the perfect crystal, which gains perhaps 0.28 eV with its self-interaction avoided. So it may belong or pass to the host, and that charge may not be stable. HSE06 often makes so wide a gap too narrow, by a few tenths of an eV or, in the widest, by over 2 eV, so levels may lie further from one edge or both than is given, and one just inside the true gap may be missed.", "The functionals r²SCAN, HSE06 and DD-RSH-CAM agree that this defect can turn positive (a donor level) or negative (an acceptor level), but not on its charges: in r²SCAN and HSE06 it is stable at a charge of +2, +1, 0, −1, −2, −3 and −4; in DD-RSH-CAM at +2, +1, 0, −1, −2 and −4. A level counts here however deep it is, and needn't dope the crystal. Further charges may be stable in DD-RSH-CAM. Of the levels that can be compared, (0/−1) differs most: r²SCAN, HSE06 and DD-RSH-CAM put it 72%, 69% and 65% of the way up their gaps, and differ by 7% of the gap. These results aren't independent: each hybrid starts from r²SCAN's structures and spins and tries no other charge, and r²SCAN takes HSE06's band edges.", "Across a series of dopants on Zr's site in this crystal, r²SCAN, HSE06 and DD-RSH-CAM agree on the trend of the levels that all three give as values. Among 12 dopants, 24 pairs of those levels have the same charges and lie at least 5% of the gap apart in some functional, and all three put 24 of these pairs in the same order. That leaves out any level that one of them doesn't settle, on which they may agree less. On whether a dopant can turn positive, negative, both or neither anywhere in the gap, they agree for 9 of the 10 whose stable charges all three give.", "The remaining notes are on the crystal's structure and ground state.", "The crystal lies 17 meV per atom above another structure of this formula, a measured one (COD 2300296) in space group P2_1/c."]}, "run_times": {"this_property": ["Our DFT code, r²SCAN single point (12 atoms, 72 k-points): 4 s on 4 vCPUs (AMD EPYC).", "Our DFT code, HSE06 single point with band energies (12 atoms, 36 k-points, bands at 8 k-points): 55 s on 16 vCPUs (Intel Xeon).", "Our DFT code, r²SCAN single point with band energies (12 atoms, 128 k-points, bands at 4 k-points): 6 s on 4 vCPUs (AMD EPYC).", "Our DFT code, r²SCAN DFPT Γ-point phonons, permittivity and Born charges with their ground state (12 atoms, 72 k-points, further k-points of its own for the field's response): 13 s on 16 vCPUs (AMD EPYC).", "pydefect, finite-size charge corrections, 65 runs: 2 to 4 s each on 4 vCPUs (AMD EPYC), summing to 2.9 min.", "Its runs, timed or not, include those on the perfect crystal, and the semilocal search for the defect's structures."]}}